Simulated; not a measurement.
{"formula": "Sb3AsS6", "space_group": "P2_1/m", "property": "relaxed structure and formation energy", "method": {"name": "r²SCAN+rVV10", "program": "dft", "known_error": "On crystals of molecules or chains in our tests, it missed measured formation enthalpies by 0.07 eV per atom and volumes by 3% on average. Its competing phases and elements may have used any of our builds. Put on one zero, their energies agreed within 0.13 meV per atom in nine of ten, but about one magnetic run in fifty ended in another state."}, "notes": ["DFT took every step of the relaxation. No distortion of lower symmetry was looked for, except any that an order of spins or orbitals brings, so the crystal may be unstable against one.", "The values with spin–orbit coupling rest on a further run, with no atom moved. All the others leave it out.", "The hull is built from a list of measured and predicted phases of these elements, in the same method. Most of those were relaxed by a learned potential and then loosely by DFT, which in a few left the potential's cell as it was.", "A label such as Sb1 counts that element's sites, in the structure's order.", "The formation energy is relative to rhombohedral Sb, grey As and orthorhombic S₈."], "caution": "Some of these results are doubtful; see the notes after them.", "structure": {"cell": {"a": 11.355, "b": 3.761, "c": 11.848, "beta": 102.1}, "sites": [["Sb", "2e", 0.0616, 0.25, 0.1459], ["Sb", "2e", 0.4484, 0.25, 0.6696], ["Sb", "2e", 0.8478, 0.25, 0.4209], ["As", "2e", 0.6818, 0.25, 0.9557], ["S", "2e", 0.1076, 0.25, 0.4256], ["S", "2e", 0.114, 0.25, 0.9549], ["S", "2e", 0.2736, 0.25, 0.7514], ["S", "2e", 0.4476, 0.25, 0.111], ["S", "2e", 0.6315, 0.25, 0.4755], ["S", "2e", 0.7678, 0.25, 0.7962]], "relaxed_in": "r²SCAN+rVV10", "before_relaxation": {"source": "a calculated one from the Alexandria database", "space_group": "P2_1/m", "cell": {"a": 11.981, "b": 3.812, "c": 12.616, "beta": 106.98}, "sites": [["Sb", "2e", 0.0627, 0.25, 0.1385], ["Sb", "2e", 0.4352, 0.25, 0.6456], ["Sb", "2e", 0.8584, 0.25, 0.4516], ["As", "2e", 0.6861, 0.25, 0.9338], ["S", "2e", 0.0436, 0.25, 0.388], ["S", "2e", 0.1088, 0.25, 0.9566], ["S", "2e", 0.2518, 0.25, 0.7018], ["S", "2e", 0.4423, 0.25, 0.1288], ["S", "2e", 0.6262, 0.25, 0.4945], ["S", "2e", 0.7671, 0.25, 0.7903]]}}, "values": {"formation_energy_eV_per_atom": -0.21, "energy_above_hull_meV_per_atom": 73, "cohesive_energy_eV_per_atom": 3.2, "band_gap_eV": 0.45, "gap_is_direct": false, "least_direct_gap_eV": 0.59, "density_g_per_cm3": 4.25, "volume_Å3_per_atom": 24.74, "magnetic_order": "none", "formation_energy_with_spin_orbit_eV_per_atom": -0.202, "band_gap_with_spin_orbit_eV": 0.43, "least_direct_gap_with_spin_orbit_eV": 0.58, "dimensions_of_bonding": 1, "is_polar": false, "nearest_neighbours_Å": {"As–S": 2.3, "Sb–S": 2.38}, "neighbours": {"Sb1": "6 S (5 at 2.46 to 2.82 and 1 at 3.24 Å)", "Sb2": "5 S (1 at 2.38, 2 at 2.58 and 2 at 3.22 Å) [SbS₃ trigonal pyramid; 1 more S at 3.41 Å]", "Sb3": "6 S at 2.59 to 2.94 Å [SbS₆ octahedron, uneven bonds, angles 81 to 110°]", "As": "3 S (1 at 2.30 and 2 at 2.42 Å) [AsS₃ trigonal pyramid]", "S1": "4 Sb (2 at 2.59, 1 at 2.94 and 1 at 3.24 Å, the nearest two 93° apart)", "S2": "3 Sb (1 at 2.46 and 2 at 2.82 Å)", "S3": "3 Sb (1 at 2.38 and 2 at 2.90 Å)", "S4": "2 As at 2.42 Å (102° apart) and 2 Sb at 3.22 Å", "S5": "3 Sb (2 at 2.58 and 1 at 2.67 Å)", "S6": "1 As at 2.30 Å and 2 Sb at 2.68 Å"}, "shortest_distances_of_other_pairs_Å": {"Sb–Sb": 3.76}, "lowest_mixture_of_other_formulas": [{"formula": "Sb2S3", "space_group": "Pnma", "share_of_atoms": 0.75, "formation_energy_eV_per_atom": -0.319, "structure_is_from": "the Materials Project"}, {"formula": "As2S3", "space_group": "P2_1/c", "share_of_atoms": 0.25, "formation_energy_eV_per_atom": -0.172, "structure_is_from": "the Materials Project"}], "energy_above_that_mixture_meV_per_atom": 73, "lower_form_from_a_second_start": {"space_group": "P2_1/m", "cell": {"a": 13.109, "b": 3.702, "c": 11.348, "beta": 113.92}, "sites": [["Sb", "2e", 0.1037, 0.25, 0.1506], ["Sb", "2e", 0.4334, 0.25, 0.6946], ["Sb", "2e", 0.865, 0.25, 0.4832], ["As", "2e", 0.7222, 0.25, 1.0143], ["S", "2e", -0.0121, 0.25, 0.3667], ["S", "2e", 0.0662, 0.25, 0.9207], ["S", "2e", 0.2444, 0.25, 0.6983], ["S", "2e", 0.4032, 0.25, 0.037], ["S", "2e", 0.5981, 0.25, 0.4626], ["S", "2e", 0.7363, 0.25, 0.8193]]}}, "notes_on_the_results": {"notes": ["With a gap as narrow as this crystal's, r²SCAN+rVV10 can put the wrong valley lowest, as it does in Ge.", "The crystal's relaxation moved far from the starting structure.", "Through its 6 S, Sb1 shares edges with 4 Sb, and corners with 3 Sb (Sb–S–Sb 92 to 133°) and 2 As. Through its 5 S, Sb2 shares edges with 4 Sb and 1 As, and corners with 2 As. Through its 6 S, Sb3 shares edges with 6 Sb, and corners with 3 Sb (Sb–S–Sb 92 to 133°). Through its 3 S, As shares an edge with 1 Sb, and corners with 4 Sb and 2 As (As–S–As 102°).", "The strongest bonds, judged by their lengths, form chains, and the shortest contact between those is Sb–S at 3.22 Å.", "Started from a learned potential's guess instead, DFT relaxes the crystal into another form, with space group P2_1/m and 25.17 Å³ per atom, which is 9 meV per atom lower.", "Neighbours in that form: Sb1 and Sb3 have 5 S at 2.45 to 2.75 Å. Sb2 has 3 S at 2.49 Å [SbS₃ trigonal pyramid]. As has 3 S (1 at 2.29 and 2 at 2.39 Å) [AsS₃ trigonal pyramid]. S1 and S3 have 3 Sb at 2.46 to 2.72 Å. S2 has 3 Sb (1 at 2.45 and 2 at 2.75 Å). S4 has 2 As at 2.39 Å (102° apart). S5 has 2 Sb at 2.49 Å (96° apart). S6 has 1 As at 2.29 Å and 2 Sb at 2.71 Å. The shortest Sb–Sb distance is 3.70 Å.", "In that form the strongest bonds, judged by their lengths, form chains, and the shortest contact between those is Sb–S at 3.37 Å.", "The other values and the later notes are of the crystal, and not of that form.", "Another structure of this formula, one from the Materials Project in space group Pmc2_1, lies 52 meV per atom below the crystal. That structure has a formation energy of −0.262 eV per atom and 23.8 Å³ per atom, and is listed with 20 atoms in its primitive cell. On its own mesh of k-points, that structure's gap is 1.1 eV in r²SCAN+rVV10.", "No moments survive from a start with parallel spins.", "The band gap is indirect, from a point near k = (0.5, 0.14, −0.5) to a point near k = (0.17, 0, 0). The least direct gap lies at a point near k = (0.25, 0, 0). Here k is in the reciprocal axes of the conventional cell.", "In r²SCAN+rVV10, a gap as narrow as this crystal's is often half the real one, or less."]}, "run_times": {"relaxation_and_ground_state": ["The learned potential PET-MAD, first guess at the structure, which DFT may not use (20 atoms): 20 s on 4 vCPUs (AMD EPYC).", "r²SCAN+rVV10 single point, 2 runs (20 atoms, 18 k-points, spin-polarised): 9 to 12 s each on 16 vCPUs (AMD EPYC).", "r²SCAN+rVV10 single point (20 atoms, 30 k-points): 16 s on 4 vCPUs (AMD EPYC).", "r²SCAN+rVV10 relaxation, 7 runs (20 atoms): from 9 s (20 k-points, 2 steps) to 33 s (40 k-points, 13 steps) on 16 vCPUs (AMD EPYC), summing to 2.1 min.", "r²SCAN+rVV10 single point with band energies, 2 runs (20 atoms, 48 k-points): 12 s (bands at 20 k-points) and 19 s (bands at 91 k-points) on 16 vCPUs (AMD EPYC).", "r²SCAN+rVV10+SOC single point with band energies (20 atoms, 30 k-points, bands at 15 k-points): 48 s on 16 vCPUs (Intel Xeon).", "Together these used 62 vCPU-minutes."]}}